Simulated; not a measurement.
{"material": "amorphous SiO₂/largely crystalline HfO₂ with an oxide layer of 50% Nb and 50% Tm", "family": "dipole layers between amorphous silica and largely crystalline hafnia", "design": {"dopant": "Tm", "codopant": "Nb", "share": 50}, "added_cations_1e14_per_cm2": {"Nb": 3.63, "Tm": 3.63}, "method": "Learned potentials made this structure. NEP89 quenched the two films, and PET-MAD relaxed them, and then, with every mass set to 25 u, melted the middle of the stack at 5000 K, held it at 3200 K for 4.5 ps, cooled it to 1400 K in 9 ps and then to 100 K, and relaxed it. r²SCAN in our DFT code at 500 eV (PAW, Γ point, dipole correction) then relaxed it for up to 12 steps, towards 0.12 eV/Å. Atoms tagged 0 stayed where the potentials put them, and those tagged 2 moved as one body. The undoped stacks' and crystalline oxides' values were calculated beforehand in our DFT code, with the same PAW files. A threshold shift is the vacuum step of a blank, which is the same stack with a layer of HfO₂, less this stack's. The learned potential is poor for open 4f shells, so it melted Lu in place of Tm, and only the DFT relaxation tells the two apart. There Tm is trivalent, with its 4f electrons held in the core, so their levels are left out of the gap.", "check_against_measurements": "This method missed its check: for six elements, differences between mean shifts were 0.32 V off, where 0.25 was allowed and predicting no change gives 0.44. That supports a large change's direction, and not its size. The other quantities are unchecked. No measured shift was compared for Nb. No measured shift was compared for Tm.", "limits": "There is no silicon channel, gate metal or fixed charge, and the layer was put at the interface by hand. The potentials have no explicit long-range electrostatics. PET-MAD's energies favour large dipoles more than r²SCAN's do, so it probably exaggerates differences between layers. The slab's free faces can set its gap. The melt's height is fixed by an assumed volume for each oxide, which the added thickness mostly repeats.", "note": "This is one small glass. Its step scatters from glass to glass by 0.6 to 1.2 V, depending on the layer, so only the mean of many is a prediction. A state's shares are as our DFT code divides it among the atoms, and another division would give other shares.", "caution": "Some of these results are doubtful; see the notes after them.", "zero_of_the_shifts": "The blank only adds HfO₂ to HfO₂, which should shift nothing, yet its vacuum step lies 0.26 ± 0.05 V from that of the stack with no layer, for an unknown cause. So the zero of these shifts is unsure by about that much, and those from the blank were mostly more negative than the measured ones. This layer's mean shift is negative from the blank and positive from the stack with no layer, so the calculation doesn't show which way it moves a threshold.", "threshold_shift_of_all_cells_V": {"mean": -0.153, "standard_error": 0.073, "cells": 128, "mean_from_the_stack_with_no_layer": 0.112}, "r2SCAN": {"vacuum_step_hafnia_less_silica_eV": -2.09, "slab_gap_eV": 3.548, "highest_filled_state_shares": {"Si": 0.01, "O": 0.95, "Hf": 0.01, "Nb": 0.02, "Tm": 0.01}, "lowest_empty_state_shares": {"Si": 0.02, "O": 0.33, "Hf": 0.04, "Nb": 0.59, "Tm": 0.03}, "threshold_shift_V": 0.307, "largest_force_left_eV_per_angstrom": 0.114, "dopants": {"Nb": {"effective_coordination_number": 4.7, "oxygen_bond_angstrom": 1.93, "share_of_its_oxygens_on_Si": 0.25, "share_of_its_oxygens_on_Hf": 0.6}, "Tm": {"effective_coordination_number": 5.31, "oxygen_bond_angstrom": 2.216, "share_of_its_oxygens_on_Si": 0.38, "share_of_its_oxygens_on_Hf": 0.48}}, "Si_O_Si_bridges": 42, "oxygens_on_one_Si": 12, "O_O_bonds": 0}, "structure_from_the_learned_potentials": {"cell_angstrom": [10.5, 10.5, 30.0], "elements": "Si Si Si O O Si O Si O O O O O Si O Si O Si O O O Si O O Si O O O O O Si Si Si O Si Si O Si O O O O Si O Si O O O O O Si Si O O O Si Si O O O Si O O Si O O O O O O O O O O Hf O Hf Hf Hf O O Hf O O O O O O Hf Hf O Hf Hf O O Hf Hf O O Hf Hf Hf O O O Hf O Hf O Hf Hf O O O O O Hf O O Hf O O O O O O O O O O Hf O O O O O Hf O O Hf O O O Hf O Nb O Tm O O Nb O O Tm Nb O O O Nb O O O O O Tm O Tm O", "tags": "011111111000010101011101111100100011001111100111110000000001000010010111211122221121122112212122121221212111221211121122111121211211222121222221111111111111111111111111", "positions_angstrom": [[6.223, 4.49, 6.81], [6.299, 4.256, 9.931], [8.569, 2.684, 10.923], [0.617, 0.46, 16.454], [7.707, 10.247, 17.031], [0.914, 5.816, 11.022], [0.882, 5.097, 9.574], [9.544, 8.827, 14.448], [7.686, 7.328, 10.978], [4.187, 0.811, 6.16], [7.568, 8.087, 6.262], [6.368, 3.982, 8.338], [7.666, 4.291, 6.062], [4.782, 8.112, 12.969], [9.73, 7.758, 7.743], [2.072, 3.537, 12.684], [4.166, 2.169, 8.354], [9.06, 7.492, 11.764], [9.373, 4.705, 7.997], [10.015, 8.67, 11.186], [3.069, 2.918, 11.594], [4.471, 2.194, 11.567], [4.89, 8.663, 6.615], [4.342, 0.827, 10.687], [7.884, 0.624, 15.75], [5.758, 5.761, 10.135], [8.66, 10.373, 14.412], [6.957, 10.095, 11.065], [3.679, 10.112, 8.453], [10.27, 10.38, 7.47], [7.438, 0.097, 9.623], [9.988, 9.17, 8.484], [6.169, 7.696, 7.071], [6.127, 0.39, 8.635], [6.236, 7.303, 10.265], [2.049, 9.381, 13.243], [9.416, 6.224, 5.713], [9.2, 7.764, 6.208], [10.001, 3.173, 10.382], [5.411, 3.156, 10.685], [5.357, 9.535, 13.622], [0.546, 9.2, 13.915], [1.07, 8.695, 10.676], [8.571, 9.499, 9.161], [10.389, 3.931, 9.01], [5.182, 7.943, 11.382], [8.107, 1.565, 9.842], [8.506, 2.051, 12.447], [1.701, 7.227, 10.845], [8.76, 1.956, 15.999], [9.216, 4.729, 6.367], [3.746, 9.859, 6.833], [6.428, 7.874, 8.694], [5.076, 3.48, 6.205], [2.205, 9.547, 6.293], [0.645, 10.102, 6.137], [0.906, 2.618, 6.468], [0.977, 9.071, 9.104], [0.717, 1.18, 5.665], [1.666, 5.003, 12.156], [3.995, 2.358, 6.734], [5.842, 6.102, 6.772], [2.51, 2.918, 6.342], [4.596, 0.791, 9.116], [5.121, 1.727, 12.969], [0.59, 2.769, 8.088], [10.373, 3.712, 5.791], [1.808, 9.739, 11.671], [10.183, 8.895, 5.442], [5.366, 6.91, 13.896], [7.707, 4.051, 10.707], [0.6, 3.012, 15.549], [9.78, 4.696, 22.736], [1.548, 8.147, 16.632], [8.081, 4.707, 19.405], [9.581, 3.36, 18.651], [1.031, 0.561, 23.029], [6.28, 8.47, 24.126], [2.776, 3.223, 24.128], [6.28, 9.944, 22.737], [5.707, 1.077, 18.558], [9.752, 1.952, 20.431], [6.279, 1.971, 22.543], [0.976, 0.816, 20.995], [2.774, 0.455, 18.93], [4.528, 1.926, 24.501], [1.029, 1.932, 24.501], [1.112, 8.518, 20.281], [6.249, 2.018, 20.315], [9.779, 3.225, 24.128], [2.781, 9.946, 22.742], [9.981, 7.319, 20.424], [6.276, 3.222, 24.128], [6.08, 4.468, 15.717], [1.03, 7.18, 24.502], [9.782, 8.474, 24.13], [2.502, 3.817, 15.996], [2.78, 1.974, 22.543], [9.343, 8.352, 15.934], [4.529, 0.56, 23.028], [4.527, 5.808, 23.021], [4.549, 9.925, 18.967], [6.282, 7.22, 22.539], [6.488, 3.513, 18.721], [8.025, 1.927, 24.499], [7.974, 8.389, 17.494], [6.476, 5.943, 19.069], [2.683, 1.865, 20.4], [8.03, 7.177, 24.495], [1.029, 5.813, 23.025], [6.15, 7.391, 20.447], [1.025, 4.374, 24.555], [4.301, 3.252, 20.207], [1.1, 3.246, 20.439], [4.586, 0.749, 20.848], [4.528, 4.368, 24.549], [0.921, 4.647, 19.032], [2.731, 5.799, 19.035], [9.785, 1.976, 22.544], [2.78, 8.472, 24.128], [4.571, 6.064, 20.831], [2.705, 0.098, 14.085], [0.845, 2.526, 12.748], [7.972, 0.883, 20.808], [8.028, 4.369, 24.55], [1.032, 6.002, 20.862], [9.782, 9.946, 22.741], [6.441, 8.706, 18.935], [4.484, 8.613, 20.621], [6.278, 4.693, 22.736], [2.795, 7.407, 20.414], [8.044, 3.401, 20.813], [4.531, 7.175, 24.495], [2.778, 7.223, 22.541], [9.79, 7.226, 22.542], [1.368, 5.308, 17.045], [8.028, 5.808, 23.024], [9.415, 8.471, 18.865], [2.776, 4.696, 22.74], [8.029, 0.558, 23.028], [4.532, 9.616, 24.553], [8.028, 9.618, 24.554], [1.032, 9.622, 24.558], [4.71, 4.859, 19.029], [10.18, 0.851, 18.766], [4.357, 0.361, 15.013], [1.604, 2.905, 17.896], [6.846, 0.516, 12.845], [3.342, 5.892, 15.547], [6.418, 1.086, 15.21], [0.041, 2.008, 17.209], [8.793, 7.927, 13.326], [8.073, 6.379, 20.885], [10.121, 1.784, 14.069], [2.641, 6.799, 17.108], [2.823, 3.738, 14.081], [9.775, 5.847, 18.998], [4.042, 3.887, 17.423], [5.466, 6.166, 15.694], [3.152, 8.185, 13.252], [6.944, 7.11, 16.33], [9.914, 6.131, 11.608], [3.077, 8.338, 18.564], [3.878, 1.978, 15.778], [1.072, 9.604, 18.276], [4.647, 6.562, 17.462], [5.68, 2.628, 16.88], [4.422, 9.906, 16.53]]}, "structure_after_r2SCAN": {"cell_angstrom": [10.5, 10.5, 30.0], "elements": "Si Si Si O O Si O Si O O O O O Si O Si O Si O O O Si O O Si O O O O O Si Si Si O Si Si O Si O O O O Si O Si O O O O O Si Si O O O Si Si O O O Si O O Si O O O O O O O O O O Hf O Hf Hf Hf O O Hf O O O O O O Hf Hf O Hf Hf O O Hf Hf O O Hf Hf Hf O O O Hf O Hf O Hf Hf O O O O O Hf O O Hf O O O O O O O O O O Hf O O O O O Hf O O Hf O O O Hf O Nb O Tm O O Nb O O Tm Nb O O O Nb O O O O O Tm O Tm O", "tags": "011111111000010101011101111100100011001111100111110000000001000010010111211122221121122112212122121221212111221211121122111121211211222121222221111111111111111111111111", "positions_angstrom": [[6.223, 4.49, 6.81], [6.315, 4.249, 9.927], [8.574, 2.689, 10.892], [0.673, 0.425, 16.285], [7.814, 10.173, 16.937], [0.941, 5.807, 10.998], [0.904, 5.08, 9.56], [9.599, 8.773, 14.367], [7.695, 7.291, 10.948], [4.187, 0.811, 6.16], [7.568, 8.087, 6.262], [6.368, 3.982, 8.338], [7.666, 4.291, 6.062], [4.823, 8.097, 12.893], [9.73, 7.758, 7.743], [2.109, 3.519, 12.58], [4.166, 2.169, 8.354], [9.07, 7.452, 11.723], [9.373, 4.705, 7.997], [10.028, 8.642, 11.17], [3.102, 2.93, 11.475], [4.492, 2.179, 11.548], [4.89, 8.663, 6.615], [4.365, 0.804, 10.69], [7.972, 0.559, 15.664], [5.753, 5.742, 10.146], [8.739, 10.317, 14.336], [6.972, 10.058, 11.045], [3.679, 10.112, 8.453], [10.27, 10.38, 7.47], [7.433, 0.088, 9.609], [9.988, 9.17, 8.484], [6.169, 7.696, 7.071], [6.127, 0.39, 8.635], [6.243, 7.282, 10.236], [2.094, 9.324, 13.197], [9.416, 6.224, 5.713], [9.2, 7.764, 6.208], [10.011, 3.16, 10.37], [5.485, 3.112, 10.698], [5.392, 9.515, 13.549], [0.601, 9.093, 13.838], [1.084, 8.683, 10.66], [8.571, 9.499, 9.161], [10.389, 3.931, 9.01], [5.178, 7.95, 11.31], [8.091, 1.563, 9.839], [8.531, 2.052, 12.415], [1.718, 7.219, 10.825], [8.808, 1.916, 15.928], [9.216, 4.729, 6.367], [3.746, 9.859, 6.833], [6.428, 7.874, 8.694], [5.076, 3.48, 6.205], [2.205, 9.547, 6.293], [0.645, 10.102, 6.137], [0.906, 2.618, 6.468], [0.977, 9.071, 9.104], [0.717, 1.18, 5.665], [1.702, 5.012, 12.144], [3.995, 2.358, 6.734], [5.842, 6.102, 6.772], [2.51, 2.918, 6.342], [4.596, 0.791, 9.116], [5.101, 1.706, 12.969], [0.59, 2.769, 8.088], [10.373, 3.712, 5.791], [1.842, 9.723, 11.642], [10.183, 8.895, 5.442], [5.451, 6.886, 13.777], [7.736, 4.07, 10.687], [0.665, 3.006, 15.444], [9.909, 4.686, 22.569], [1.687, 8.094, 16.45], [8.208, 4.68, 19.262], [9.712, 3.315, 18.513], [1.16, 0.551, 22.862], [6.409, 8.46, 23.959], [2.905, 3.213, 23.962], [6.409, 9.934, 22.57], [5.835, 1.046, 18.404], [9.886, 1.919, 20.266], [6.408, 1.961, 22.377], [1.109, 0.794, 20.826], [2.895, 0.405, 18.776], [4.657, 1.917, 24.334], [1.158, 1.922, 24.335], [1.24, 8.489, 20.114], [6.372, 1.986, 20.147], [9.908, 3.215, 23.962], [2.91, 9.936, 22.576], [10.111, 7.292, 20.263], [6.405, 3.212, 23.961], [6.231, 4.412, 15.54], [1.159, 7.17, 24.335], [9.912, 8.464, 23.964], [2.623, 3.759, 15.878], [2.909, 1.964, 22.376], [9.456, 8.302, 15.86], [4.658, 0.55, 22.861], [4.656, 5.798, 22.855], [4.674, 9.883, 18.787], [6.412, 7.21, 22.372], [6.619, 3.486, 18.575], [8.154, 1.917, 24.333], [8.08, 8.312, 17.375], [6.609, 5.929, 18.907], [2.812, 1.833, 20.224], [8.159, 7.167, 24.328], [1.158, 5.803, 22.859], [6.27, 7.371, 20.291], [1.154, 4.364, 24.388], [4.433, 3.229, 20.048], [1.241, 3.222, 20.277], [4.717, 0.731, 20.689], [4.657, 4.358, 24.383], [1.053, 4.621, 18.878], [2.862, 5.765, 18.876], [9.914, 1.966, 22.378], [2.909, 8.462, 23.962], [4.697, 6.05, 20.663], [2.732, 0.041, 14.055], [0.874, 2.515, 12.621], [8.105, 0.852, 20.646], [8.157, 4.359, 24.384], [1.163, 5.98, 20.698], [9.911, 9.936, 22.575], [6.551, 8.684, 18.793], [4.599, 8.593, 20.46], [6.408, 4.684, 22.57], [2.921, 7.387, 20.246], [8.174, 3.386, 20.668], [4.66, 7.165, 24.328], [2.907, 7.213, 22.375], [9.919, 7.216, 22.376], [1.489, 5.255, 16.907], [8.157, 5.798, 22.857], [9.549, 8.436, 18.715], [2.905, 4.686, 22.573], [8.158, 0.548, 22.862], [4.661, 9.607, 24.386], [8.157, 9.608, 24.387], [1.161, 9.612, 24.392], [4.841, 4.834, 18.876], [10.309, 0.806, 18.617], [4.407, 0.307, 14.925], [1.741, 2.84, 17.764], [6.876, 0.536, 12.793], [3.473, 5.803, 15.399], [6.504, 1.011, 15.12], [0.146, 1.983, 17.072], [8.804, 7.871, 13.287], [8.2, 6.348, 20.726], [10.183, 1.764, 13.965], [2.772, 6.746, 16.942], [2.889, 3.633, 13.97], [9.906, 5.811, 18.842], [4.183, 3.874, 17.275], [5.589, 6.1, 15.538], [3.203, 8.138, 13.206], [7.06, 7.047, 16.177], [9.937, 6.099, 11.575], [3.196, 8.29, 18.395], [3.974, 1.929, 15.71], [1.184, 9.554, 18.105], [4.772, 6.55, 17.296], [5.829, 2.602, 16.721], [4.523, 9.835, 16.439]]}, "notes_on_the_results": {"known_limit": "Where our DFT code holds a lanthanide's 4f shell in the core, it uses pslibrary's PAW files with an added f projector. That projector was set by agreement with VASP, so a repeat in VASP isn't wholly independent. "}, "run_times": ["melt and quench of 2 cells with the learned potential PET-MAD, 64 runs (168 atoms): 2,195 to 6,364 s each on 4 vCPUs (AMD EPYC, Intel Xeon).", "r²SCAN relaxation in our DFT code, 128 runs (168 atoms): 156 to 834 s each on 16 vCPUs (AMD EPYC, Intel Xeon).", "HSE06 single point in our DFT code, 4 runs (168 atoms): 662 to 961 s each on 16 vCPUs (AMD EPYC)."]}